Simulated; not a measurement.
{"formula": "Ba2CaO2F2", "space_group": "I4/mmm", "property": "refractive index and optical absorption", "method": {"name": "r²SCAN by independent particles, moved to HSE06's gap, without excitons, local fields, phonons or spin–orbit coupling", "program": "dft", "known_error": "In our tests on 54 crystals with direct gaps over 1.2 eV, it missed the refractive index measured below the gap by 3% on average, while Abbe numbers were about a quarter too high, and absorption near the edge was often only half the measured."}, "notes": ["The remaining notes are on the crystal's structure and ground state.", "The gap in r²SCAN is typically 20 to 30% too narrow, by our tests."], "values": {"refractive_index_at_long_wavelengths": 1.74, "electronic_permittivity": 3.01, "refractive_index_at_589_nm": 1.76, "refractive_index_at_589_nm_by_polarisation": {"across c": 1.76, "along c": 1.77}, "birefringence_at_long_wavelengths": 0.01, "birefringence_at_589_nm": 0.01, "abbe_number": 40, "onset_of_direct_absorption_at_1_per_μm_eV": 5.47, "onset_above_band_gap_eV": 1.19, "onset_of_direct_absorption_at_10_per_μm_eV": 6.1, "direct_absorption_at_589_nm_per_μm": 0, "efficiency_of_an_ideal_solar_cell_0.5_μm_thick_by_direct_absorption_percent": 0.0}, "structure": {"cell": {"a": 4.445, "c": 13.334}, "sites": [["Ba", "4e", 0, 0, 0.3749], ["Ca", "2a", 0, 0, 0], ["O", "4c", 0, 0.5, 0], ["F", "4e", 0, 0, 0.1795]], "relaxed_in": "r²SCAN", "starting_structure": "a calculated one from the Alexandria database"}, "ground_state": {"method": "r²SCAN", "program": "dft", "energy_above_hull_meV_per_atom": 96, "magnetic_order": "none"}, "notes_on_the_results": {"notes": ["Every transition is moved up by 0.99 eV, which makes the least direct gap 4.28 eV, as in HSE06. That is also its band gap.", "The transition across r²SCAN's least direct gap, at Γ, is weak: its Kane energy 2|p|²/m is 0.41 eV, as a mean over polarisations (0.61 across c and 0.00 along c). That is summed over the 2 transitions within about 0.03 eV of the lowest. The first transition at that point whose mean Kane energy is 1 eV or more lies 1.19 eV higher.", "Direct absorption that is under 1 per μm, but can still matter in a thick piece, begins at the least direct gap of 4.28 eV.", "Some polarisation reaches 1 per μm at 4.63 eV, and each has done so by 5.46 eV. But they don't all reach it at once until 5.75 eV. By axis, it is first reached at 4.63 eV across c and 5.46 eV along c.", "Up to 11 eV, the mean ε₂, smoothed by 0.1 eV, has peaks of 3.1 at 6.4 eV, 3.1 at 7.0 eV, 3.3 at 9.1 eV and 3.8 at 10.0 eV.", "The onsets share the error of HSE06's gap. In our tests on crystals other than halides to which it gave 4 to 6 eV, HSE06 missed 14 measured band gaps by 0.4 eV on average, nearly always too narrow, and 28 edges of absorption by as much, either way."]}, "run_times": {"this_property": ["HSE06 single point with band energies (7 atoms, 75 k-points, bands at 2 k-points): 5 s on 16 vCPUs (AMD EPYC).", "r²SCAN single point with independent-particle optics (7 atoms, 147 k-points, 70 bands, k·p interpolation between the k-points): 28 s on 4 vCPUs (AMD EPYC).", "r²SCAN single point with independent-particle optics (7 atoms, 147 k-points, 1 k-point for the optics, 29 empty bands): 7 s on 4 vCPUs (AMD EPYC).", "Together these used 3.7 vCPU-minutes."]}}